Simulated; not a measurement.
{"material": "amorphous SiO₂/largely crystalline HfO₂ with an oxide layer of Y, at 3.6×10¹⁴ cations/cm²", "family": "thinner and thicker dipole layers between amorphous silica and largely crystalline hafnia", "design": {"dopant": "Y", "codopant": null, "share": 50, "cations": 4}, "added_cations_1e14_per_cm2": {"Y": 3.63}, "method": "Learned potentials made this structure. NEP89 quenched the two films, and PET-MAD relaxed them, and then, with every mass set to 25 u, melted the middle of the stack at 5000 K, held it at 3200 K for 4.5 ps, cooled it to 1400 K in 9 ps and then to 100 K, and relaxed it. r²SCAN at 500 eV (PAW, Γ point, dipole correction) then relaxed it for up to 12 steps, towards 0.12 eV/Å. Atoms tagged 0 stayed where the potentials put them, and those tagged 2 moved as one body. The undoped stacks' and crystalline oxides' values were calculated beforehand in the DFT code, with the same PAW files. A threshold shift is the vacuum step of a blank, which is the same stack with a layer of HfO₂, less this stack's. The blank's layer has as many cations as this one. What HSE06 adds to the blank is taken from a blank with eight. No cell was tested for whether bonds still join the silica to the hafnia.", "check_against_measurements": "At this dose the method failed its check. With La, Al and Y, mean shifts from the blank were 0.165 V off, where predicting no shift gives 0.166, though the three came out in the measured order. From the stack with no layer, which wasn't the check's zero, they were 0.05 V off. The measured values were interpolated or scaled from other doses, and the other elements and quantities are unchecked at this one. Measured with Y alone, in other stacks: −0.14 V for 0.1 nm of its oxide, and −0.22 V for 0.7 nm (Zheng et al., IEEE Transactions on Electron Devices, 2022).", "limits": "There is no silicon channel, gate metal or fixed charge, and the layer was put at the interface by hand. The potentials have no explicit long-range electrostatics. PET-MAD's energies favour large dipoles more than r²SCAN's do, so it probably exaggerates differences between layers. The slab's free faces can set its gap. The melt's height is fixed by an assumed volume for each oxide, which the added thickness mostly repeats.", "note": "This is one small glass. Its step scatters from glass to glass by 0.6 to 1.2 V, depending on the layer, so only the mean of many is a prediction. A state's shares are as the DFT code divides it among the atoms, and another division would give other shares.", "zero_of_the_shifts": "The blank only adds HfO₂ to HfO₂, which should shift nothing, yet its vacuum step lies 0.21 ± 0.05 V from that of the stack with no layer, for an unknown cause. So the zero of these shifts is unsure by about that much, and those from the blank were mostly more negative than the measured ones. This layer's mean shift is negative from the blank and positive from the stack with no layer, so the calculation doesn't show which way it moves a threshold.", "threshold_shift_of_all_cells_V": {"mean": -0.165, "standard_error": 0.071, "cells": 128, "mean_from_the_stack_with_no_layer": 0.048}, "r2SCAN": {"vacuum_step_hafnia_less_silica_eV": -1.987, "slab_gap_eV": 3.698, "highest_filled_state_shares": {"O": 0.95, "Si": 0.04, "Hf": 0.0, "Y": 0.01}, "lowest_empty_state_shares": {"O": 0.39, "Si": 0.0, "Hf": 0.61, "Y": 0.0}, "threshold_shift_V": 0.144, "largest_force_left_eV_per_angstrom": 0.091, "dopants": {"Y": {"effective_coordination_number": 4.83, "oxygen_bond_angstrom": 2.271, "share_of_its_oxygens_on_Si": 0.58, "share_of_its_oxygens_on_Hf": 0.47}}, "Si_O_Si_bridges": 41, "oxygens_on_one_Si": 14, "O_O_bonds": 0}, "structure_from_the_learned_potentials": {"cell_angstrom": [10.5, 10.5, 28.0], "elements": "O Si O Si O O O Si Si Si Si O O O O O O O Si O O O O O O O O Si Si O O O Si Si Si Si O O O O O Si O Si Si O O Si O O O Si Si Si O O Si O O O O O O O O O O Si Si O O Si O O O Hf Hf O O O O Hf Hf O O Hf O O O Hf Hf O Hf O O O O O O Hf Hf Hf O Hf Hf O O O O O O O O O Hf Hf Hf O O O O Hf Hf O O O Hf O O Hf O Hf Hf O Hf O O O O Hf O O O O Y Y Y O O O Y O O O", "tags": "0001110010001000011100110010001011000011000011100001111111001111101111101221112211222212211111211122221112111111111222212222221111212121221222221111111111", "positions_angstrom": [[5.39, 8.342, 6.008], [2.246, 3.444, 6.091], [2.34, 6.485, 8.076], [10.38, 1.949, 15.779], [9.057, 5.145, 10.891], [6.16, 10.044, 12.663], [1.194, 2.421, 5.374], [0.856, 8.887, 6.59], [7.548, 4.858, 10.328], [4.861, 2.137, 6.706], [2.404, 6.354, 6.446], [0.125, 1.775, 7.699], [9.802, 9.328, 10.48], [1.341, 10.381, 6.152], [5.27, 7.155, 8.323], [6.27, 3.005, 6.718], [5.158, 4.375, 8.566], [3.088, 4.118, 10.023], [4.234, 2.03, 11.965], [8.358, 7.038, 15.3], [3.773, 2.955, 5.799], [7.704, 4.504, 8.602], [8.8, 9.96, 12.876], [3.428, 5.413, 12.429], [3.962, 6.274, 6.078], [1.108, 8.76, 8.187], [2.348, 8.273, 10.236], [6.443, 4.4, 7.571], [5.823, 9.786, 6.621], [7.312, 9.922, 6.032], [7.66, 0.241, 10.636], [1.628, 7.661, 5.852], [0.635, 4.694, 15.143], [6.857, 3.045, 12.802], [0.986, 2.712, 8.679], [5.941, 8.342, 9.179], [6.418, 5.698, 6.579], [5.719, 9.681, 8.25], [3.863, 0.403, 11.762], [0.735, 2.404, 17.149], [4.353, 1.982, 8.257], [0.433, 1.247, 6.195], [5.031, 0.62, 6.148], [8.786, 10.09, 6.585], [9.775, 8.909, 12.095], [5.197, 8.758, 10.56], [6.711, 6.055, 10.99], [1.553, 7.498, 9.089], [9.752, 8.802, 6.322], [9.444, 0.815, 5.733], [1.853, 4.984, 5.756], [2.621, 4.308, 11.591], [0.061, 5.124, 10.363], [4.817, 9.508, 11.93], [0.758, 9.189, 12.634], [2.85, 2.81, 12.254], [7.562, 0.271, 12.271], [4.901, 2.454, 10.574], [0.121, 3.906, 9.326], [8.699, 10.322, 8.2], [7.553, 8.322, 9.452], [7.141, 3.561, 11.29], [7.222, 4.102, 13.988], [0.367, 6.576, 9.708], [1.531, 1.631, 9.785], [2.088, 3.343, 7.69], [1.075, 4.76, 11.57], [8.412, 9.691, 9.638], [4.28, 3.244, 9.311], [7.756, 1.703, 12.962], [5.34, 2.442, 13.062], [5.295, 6.881, 6.721], [6.122, 9.242, 16.934], [7.923, 0.405, 22.622], [7.595, 9.155, 20.809], [4.994, 5.639, 18.485], [4.867, 2.202, 18.49], [8.915, 7.197, 18.296], [10.364, 0.41, 22.571], [5.067, 9.161, 20.612], [3.284, 9.261, 16.931], [3.73, 6.872, 13.723], [1.233, 3.905, 21.097], [2.672, 3.904, 22.624], [5.114, 7.409, 22.571], [9.069, 5.655, 22.197], [8.925, 3.959, 18.109], [7.923, 3.905, 22.626], [2.346, 2.155, 20.81], [9.88, 2.237, 18.623], [7.408, 0.361, 17.343], [2.301, 7.302, 15.108], [7.372, 7.535, 16.952], [6.194, 3.886, 18.98], [2.673, 0.404, 22.624], [6.403, 5.674, 16.945], [10.078, 3.392, 15.051], [0.919, 0.299, 18.776], [7.595, 2.156, 20.81], [3.818, 5.654, 22.198], [3.819, 9.153, 22.197], [6.483, 3.906, 21.099], [8.636, 9.29, 16.92], [10.116, 5.604, 18.542], [10.039, 9.081, 18.392], [2.345, 9.155, 20.809], [3.693, 0.449, 18.731], [6.242, 7.437, 18.919], [0.589, 5.423, 16.738], [0.95, 3.974, 19.004], [3.319, 2.139, 16.958], [5.576, 6.764, 14.156], [3.412, 5.657, 17.061], [0.954, 7.303, 18.889], [2.196, 0.445, 17.18], [1.232, 0.405, 21.098], [9.069, 2.155, 22.199], [10.364, 3.91, 22.568], [10.318, 2.162, 20.613], [0.159, 5.796, 14.143], [7.924, 7.405, 22.623], [1.233, 7.405, 21.096], [9.068, 9.155, 22.198], [2.673, 7.403, 22.622], [10.317, 9.164, 20.612], [10.317, 5.664, 20.612], [4.77, 9.194, 18.504], [6.249, 2.049, 16.901], [8.868, 0.494, 18.783], [2.344, 7.45, 17.172], [2.345, 5.653, 20.809], [2.346, 3.92, 17.301], [6.483, 7.405, 21.098], [3.745, 3.891, 18.768], [6.482, 0.404, 21.097], [3.858, 8.595, 12.801], [7.596, 5.654, 20.811], [10.364, 7.41, 22.568], [0.708, 8.757, 16.801], [3.818, 2.154, 22.199], [5.068, 2.161, 20.615], [5.113, 3.909, 22.57], [5.114, 0.406, 22.57], [5.067, 5.664, 20.614], [10.497, 7.831, 14.678], [7.422, 3.804, 16.323], [1.735, 10.214, 10.816], [6.217, 0.411, 18.978], [3.742, 7.465, 18.689], [9.244, 7.513, 12.627], [7.451, 6.292, 13.202], [2.09, 4.051, 15.251], [8.886, 1.699, 16.456], [0.816, 0.711, 15.428]]}, "structure_after_r2SCAN": {"cell_angstrom": [10.5, 10.5, 28.0], "elements": "O Si O Si O O O Si Si Si Si O O O O O O O Si O O O O O O O O Si Si O O O Si Si Si Si O O O O O Si O Si Si O O Si O O O Si Si Si O O Si O O O O O O O O O O Si Si O O Si O O O Hf Hf O O O O Hf Hf O O Hf O O O Hf Hf O Hf O O O O O O Hf Hf Hf O Hf Hf O O O O O O O O O Hf Hf Hf O O O O Hf Hf O O O Hf O O Hf O Hf Hf O Hf O O O O Hf O O O O Y Y Y O O O Y O O O", "tags": "0001110010001000011100110010001011000011000011100001111111001111101111101221112211222212211111211122221112111111111222212222221111212121221222221111111111", "positions_angstrom": [[5.39, 8.342, 6.008], [2.246, 3.444, 6.091], [2.34, 6.485, 8.076], [10.799, 1.665, 15.349], [9.087, 5.104, 10.921], [6.197, 10.026, 12.687], [1.194, 2.421, 5.374], [0.856, 8.887, 6.59], [7.593, 4.785, 10.282], [4.861, 2.137, 6.706], [2.404, 6.354, 6.446], [0.125, 1.775, 7.699], [9.835, 9.32, 10.418], [1.341, 10.381, 6.152], [5.27, 7.155, 8.323], [6.27, 3.005, 6.718], [5.158, 4.375, 8.566], [3.072, 4.059, 9.946], [4.296, 2.013, 11.943], [8.766, 6.676, 15.028], [3.773, 2.955, 5.799], [7.704, 4.504, 8.602], [8.8, 9.787, 12.832], [3.627, 5.333, 12.247], [3.962, 6.274, 6.078], [1.108, 8.76, 8.187], [2.371, 8.26, 10.225], [6.443, 4.4, 7.571], [5.823, 9.786, 6.621], [7.312, 9.922, 6.032], [7.668, 0.191, 10.618], [1.628, 7.661, 5.852], [0.986, 4.435, 14.77], [6.975, 2.943, 12.696], [0.986, 2.712, 8.679], [5.941, 8.342, 9.179], [6.418, 5.698, 6.579], [5.719, 9.681, 8.25], [3.926, 0.386, 11.748], [1.148, 2.117, 16.718], [4.353, 1.982, 8.257], [0.433, 1.247, 6.195], [5.031, 0.62, 6.148], [8.786, 10.09, 6.585], [9.876, 8.876, 12.012], [5.227, 8.747, 10.568], [6.743, 5.959, 10.944], [1.553, 7.498, 9.089], [9.752, 8.802, 6.322], [9.444, 0.815, 5.733], [1.853, 4.984, 5.756], [2.689, 4.265, 11.514], [0.095, 5.122, 10.362], [4.866, 9.497, 11.939], [0.837, 9.242, 12.549], [2.905, 2.78, 12.213], [7.61, 0.176, 12.244], [4.941, 2.457, 10.554], [0.121, 3.906, 9.326], [8.699, 10.322, 8.2], [7.558, 8.294, 9.433], [7.233, 3.433, 11.176], [7.428, 3.994, 13.838], [0.359, 6.578, 9.702], [1.542, 1.643, 9.781], [2.088, 3.343, 7.69], [1.161, 4.75, 11.512], [8.428, 9.658, 9.614], [4.3, 3.229, 9.294], [7.873, 1.607, 12.909], [5.448, 2.391, 13.006], [5.295, 6.881, 6.721], [6.531, 8.952, 16.523], [8.34, 0.09, 22.203], [8.011, 8.84, 20.39], [5.357, 5.337, 18.084], [5.26, 1.87, 18.059], [9.323, 6.905, 17.922], [10.78, 0.094, 22.152], [5.483, 8.846, 20.194], [3.722, 8.937, 16.541], [4.059, 6.742, 13.535], [1.649, 3.589, 20.679], [3.088, 3.588, 22.205], [5.53, 7.094, 22.152], [9.485, 5.34, 21.779], [9.348, 3.629, 17.762], [8.339, 3.589, 22.207], [2.762, 1.839, 20.391], [10.322, 1.881, 18.208], [7.82, 0.051, 16.907], [2.572, 7.026, 14.84], [7.742, 7.243, 16.601], [6.623, 3.56, 18.522], [3.089, 0.088, 22.205], [6.751, 5.405, 16.584], [10.473, 3.103, 14.632], [1.312, 0.06, 18.38], [8.012, 1.841, 20.392], [4.234, 5.339, 21.78], [4.235, 8.838, 21.779], [6.899, 3.591, 20.68], [9.059, 8.972, 16.49], [10.496, 5.281, 18.153], [10.411, 8.796, 18.015], [2.761, 8.84, 20.39], [4.079, 0.136, 18.322], [6.654, 7.154, 18.524], [0.954, 5.101, 16.372], [1.38, 3.664, 18.594], [3.715, 1.816, 16.537], [5.908, 6.711, 13.999], [3.786, 5.373, 16.684], [1.354, 6.988, 18.497], [2.588, 0.101, 16.755], [1.648, 0.09, 20.679], [9.485, 1.84, 21.78], [10.78, 3.595, 22.149], [10.734, 1.847, 20.195], [0.455, 5.575, 13.849], [8.34, 7.089, 22.204], [1.649, 7.09, 20.677], [9.485, 8.839, 21.779], [3.089, 7.088, 22.203], [10.733, 8.849, 20.193], [10.733, 5.348, 20.194], [5.187, 8.9, 18.093], [6.647, 1.716, 16.49], [9.256, 0.161, 18.382], [2.73, 7.164, 16.866], [2.762, 5.338, 20.39], [2.744, 3.605, 16.878], [6.899, 7.09, 20.679], [4.163, 3.573, 18.34], [6.898, 0.089, 20.678], [3.945, 8.556, 12.812], [8.012, 5.339, 20.393], [10.78, 7.095, 22.15], [1.167, 8.596, 16.493], [4.234, 1.839, 21.781], [5.484, 1.845, 20.196], [5.529, 3.594, 22.152], [5.53, 0.091, 22.151], [5.483, 5.348, 20.195], [10.827, 7.602, 14.418], [7.774, 3.537, 16.095], [1.817, 10.237, 10.772], [6.625, 0.094, 18.556], [4.159, 7.163, 18.335], [9.508, 7.407, 12.465], [7.753, 6.133, 13.023], [2.46, 3.818, 14.853], [9.334, 1.374, 16.072], [1.254, 0.445, 14.983]]}, "run_times": ["melt and quench of 2 cells with the learned potential PET-MAD, 64 runs (154 atoms): 2,004 to 4,438 s each on 4 vCPUs (AMD EPYC, Intel Xeon).", "r²SCAN relaxation, 128 runs (154 atoms): 98 to 738 s each on 16 vCPUs (AMD EPYC, Intel Xeon).", "HSE06 single point, 4 runs (154 atoms): 364 to 607 s each on 16 vCPUs (AMD EPYC)."]}